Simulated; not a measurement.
{"formula": "C34H24N6O10Zn2", "space_group": "P-1", "property": "band gap", "method": {"name": "HSE06, without phonons or spin–orbit coupling, but for the values that name the coupling", "program": "dft", "known_error": "In our tests on 150 semiconductors to which it gave 1 to 4 eV, HSE06 missed the measured gap by 0.3 eV on average, and was up to about 1 eV too narrow in ionic ones."}, "notes": ["Coordinates of k are in the reciprocal axes of the conventional cell."], "structure": {"cell": {"a": 7.908, "b": 9.066, "c": 11.664, "alpha": 66.4, "beta": 84.01, "gamma": 77.38}, "sites": [["N", "2i", 0.246, 0.4636, 0.0128], ["N", "2i", 0.2411, 0.715, 0.3054], ["N", "2i", 0.2611, 0.2806, 0.6799], ["H", "2i", 0.0336, 0.8025, 0.5349], ["H", "2i", 0.0667, 0.1511, 0.0266], ["H", "2i", 0.1031, 0.7383, 0.4265], ["H", "2i", 0.0728, 0.3437, 0.3038], ["H", "2i", 0.1515, 0.5027, 0.3496], ["H", "2i", 0.1739, 0.1521, 0.8558], ["H", "2i", 0.3353, 0.6007, 0.7983], ["H", "2i", 0.345, 0.4247, 0.5061], ["H", "2i", 0.3347, 0.93, 0.2452], ["H", "2i", 0.3338, 0.7244, 0.971], ["H", "2i", 0.3948, 0.6396, 0.5755], ["H", "2i", 0.3927, 0.9472, 0.0264], ["Zn", "2i", 0.2191, 0.1112, 0.6156], ["C", "2i", 0.0447, 0.8863, 0.7383], ["C", "2i", 0.0621, 0.2324, 0.1753], ["C", "2i", 0.1086, 0.2361, 0.056], ["C", "2i", 0.1098, 0.3449, 0.2119], ["C", "2i", 0.2017, 0.3543, 0.9771], ["C", "2i", 0.2005, 0.4607, 0.1269], ["C", "2i", 0.2077, 0.5973, 0.275], ["C", "2i", 0.2241, 0.2617, 0.799], ["C", "2i", 0.2482, 0.374, 0.8465], ["C", "2i", 0.2413, 0.5925, 0.1564], ["C", "2i", 0.3142, 0.5111, 0.7646], ["C", "2i", 0.3208, 0.4139, 0.6019], ["C", "2i", 0.3086, 0.8364, 0.2174], ["C", "2i", 0.309, 0.7218, 0.0648], ["C", "2i", 0.3487, 0.5318, 0.6412], ["C", "2i", 0.3423, 0.8447, 0.096], ["C", "2i", 0.4718, 0.0731, 0.4371], ["O", "2i", -0.0025, 0.2512, 0.5165], ["O", "2i", 0.0849, 0.8885, 0.6305], ["O", "2i", 0.0921, 0.9822, 0.7777], ["O", "2i", 0.3441, 0.1805, 0.4429], ["O", "2i", 0.4426, 0.9273, 0.6593]], "relaxed_in": "r²SCAN+rVV10", "starting_structure": "a measured one from the Crystallography Open Database"}, "values": {"band_gap_eV": 3.51, "gap_type": "indirect", "valence_top_at": "zone-boundary point k = (0.5, 0.5, 0)", "conduction_bottom_at": "Γ", "least_direct_gap_eV": 3.62, "least_direct_gap_at": "zone-boundary point k = (0, 0.5, 0)", "band_gap_with_spin_orbit_eV": 3.51}, "ground_state": {"method": "r²SCAN+rVV10", "program": "dft", "energy_above_hull_meV_per_atom": 199, "band_gap_eV": 2.74, "magnetic_order": "none"}, "notes_on_the_results": {"notes": ["Spin–orbit coupling doesn't change the gap in r²SCAN on this structure, and so is taken not to change HSE06's.", "The remaining notes are on the crystal's structure and ground state.", "Its volume ends 6% smaller than in the measured structure from which it began. The calculation leaves out thermal and zero-point expansion."]}, "run_times": {"this_property": ["HSE06 single point with band energies (76 atoms, 12 k-points, bands at 7 k-points): 53 s on 32 vCPUs (AMD EPYC).", "r²SCAN single point, 2 runs (76 atoms): 11 s (18 k-points) and 25 s (60 k-points) on 16 vCPUs (AMD EPYC).", "r²SCAN single point with band energies, 3 runs (76 atoms, 18 k-points): from 13 s (bands at 15 k-points) to 39 s (bands at 95 k-points) on 16 vCPUs (AMD EPYC), summing to 85 s.", "r²SCAN+SOC single point with band energies (76 atoms, 18 k-points, with a search for the band edges over many further k-points): 43 s on 16 vCPUs (AMD EPYC).", "Together these used 72 vCPU-minutes.", "Of these, the runs added for a study of the band edges with spin–orbit coupling (methods run: r²SCAN, r²SCAN+SOC) used 44 vCPU-minutes.", "A calculation may also rest on runs that weren't added for it."]}}